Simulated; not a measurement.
{"formula": "La4O4Se3", "space_group": "Amm2", "property": "lattice thermal conductivity", "of": {"temperature_K": 600}, "method": {"name": "the phonons' Boltzmann equation with three-phonon, four-phonon and isotope scattering, and wave-like tunnelling between branches, on forces from r²SCAN", "program": "The DFT code, phono3py 4.13 and FourPhonon 1.3, with our own scripts for the force constants", "known_error": "In our test of r²SCAN near 300 K on 7 crystals with such strongly damped phonons, it was typically a factor of 1.4 from the measured value, and mostly too low."}, "notes": ["The conductivity is a mean over directions, for the perfect lattice as it is at 0 K, whether or not that survives to this temperature.", "The force constants were fitted to the forces in 128 randomly displaced supercells, with Born charges found by perturbation theory with r²SCAN.", "The strongest bonds set the cubic forces' share, which says little of a loosely held atom.", "The carriers' medians are weighted by the heat that each mode carries, and that of the free path needn't be the product of the other two. These medians follow whichever modes still carry the heat, so more scattering can raise them.", "The carriers' speed along a direction is only its part that way, and the figures that name no direction are of the mean.", "Branches are counted from the lowest at each wavevector.", "The phonons' mesh has 910 wavevectors, and a listed mode's share of the heat is that of all its equivalent wavevectors together. The modes nearest Γ also stand for the longer waves that the mesh misses, so their shares, and those of the lowest frequencies, depend on the mesh.", "Tunnelling between branches is in the conductivity, and is left out of the shares of the heat and of the medians.", "The grains' walls are taken to scatter every phonon. The values by axis within one grain have the bulk crystal's tunnelling.", "An element's sites are numbered in the order in which the structure lists them.", "Wavevectors q are in the reciprocal axes of the conventional cell.", "The remaining notes are on the crystal's structure and ground state.", "The gap in r²SCAN is typically 20 to 30% too narrow, by our tests."], "caution": "Some of these results are doubtful; see the notes after them.", "structure": {"cell": {"a": 8.57, "b": 4.107, "c": 13.242}, "sites": [["La", "2a", 0, 0, 0], ["La", "2b", 0.5, 0, 0.0174], ["La", "4c", 0.2368, 0, 0.6844], ["O", "2a", 0, 0, 0.5864], ["O", "2b", 0.5, 0, 0.6148], ["O", "4c", 0.2439, 0, 0.0892], ["Se", "2a", 0, 0, 0.3105], ["Se", "4c", 0.3549, 0, 0.3568]], "relaxed_in": "r²SCAN", "starting_structure": "a measured one from the Crystallography Open Database"}, "values": {"conductivity_W_per_m_K": 2.3, "conductivity_by_axis_W_per_m_K": {"a": 2.5, "b": 3.0, "c": 1.3}, "isotopically_pure_conductivity_W_per_m_K": 2.3, "conductivity_in_100_nm_grains_W_per_m_K": 1.9, "conductivity_by_axis_within_one_100_nm_grain_W_per_m_K": {"a": 2.1, "b": 2.6, "c": 0.98}, "frequency_below_which_heat_is_carried_in_100_nm_grains_cm-1": {"50%": 64, "90%": 326}, "percent_of_heat_by_the_lowest_three_branches_in_100_nm_grains": 55, "lattice_thermal_diffusivity_mm2_per_s": 1.2, "isochoric_heat_capacity_MJ_per_m3_K": 1.9, "heat_carriers": {"median_free_path_nm": 11, "median_speed_km_per_s": 2.3, "median_lifetime_ps": 5.0, "percent_of_heat_capacity_that_carries_half_the_heat": 1.8}, "heat_carriers_along_the_best_direction": {"median_speed_km_per_s": 1.7, "median_lifetime_ps": 3.7, "percent_of_heat_capacity_that_carries_half_the_heat": 2.2}, "heat_carriers_along_the_worst_direction": {"median_speed_km_per_s": 1.8, "median_lifetime_ps": 10, "percent_of_heat_capacity_that_carries_half_the_heat": 0.29}, "frequency_below_which_heat_is_carried_cm-1": {"50%": 52, "90%": 291}, "percent_of_heat_by_frequency_cm-1": {"0 to 50": 48, "50 to 100": 31, "100 to 150": 7, "150 to 200": 2, "200 to 250": 0, "250 to 300": 1, "300 to 350": 4, "350 to 400": 2, "over 400": 3}, "percent_of_heat_by_branch": {"1": 20, "2": 24, "3": 19, "4": 8, "5": 4, "6": 3, "7 to 33": 22}, "modes_that_carry_the_most_heat": [{"branch": 3, "at": "q = (0, 0, 1/5)", "equivalent_wavevectors": 2, "frequency_cm-1": 22, "speed_km_per_s": 4.3, "lifetime_ps": 48, "percent_of_heat": 2.8}, {"branch": 3, "at": "q = (0, 1/13, 0)", "equivalent_wavevectors": 2, "frequency_cm-1": 33, "speed_km_per_s": 5.1, "lifetime_ps": 26, "percent_of_heat": 2.8}, {"branch": 3, "at": "q = (1/7, 0, 0)", "equivalent_wavevectors": 2, "frequency_cm-1": 26, "speed_km_per_s": 4.5, "lifetime_ps": 23, "percent_of_heat": 1.7}, {"branch": 3, "at": "q = (1/7, 0, 1/5)", "equivalent_wavevectors": 4, "frequency_cm-1": 31, "speed_km_per_s": 4.0, "lifetime_ps": 17, "percent_of_heat": 1.6}, {"branch": 2, "at": "q = (0, 1/13, 1/5)", "equivalent_wavevectors": 4, "frequency_cm-1": 20, "speed_km_per_s": 2.5, "lifetime_ps": 39, "percent_of_heat": 1.6}, {"branch": 2, "at": "q = (1/7, 0, 0)", "equivalent_wavevectors": 2, "frequency_cm-1": 15, "speed_km_per_s": 2.7, "lifetime_ps": 57, "percent_of_heat": 1.5}, {"branch": 1, "at": "q = (1/7, 1/13, 1/5)", "equivalent_wavevectors": 8, "frequency_cm-1": 22, "speed_km_per_s": 2.3, "lifetime_ps": 24, "percent_of_heat": 1.5}, {"branch": 2, "at": "q = (1/7, 1/13, 0)", "equivalent_wavevectors": 4, "frequency_cm-1": 24, "speed_km_per_s": 2.7, "lifetime_ps": 29, "percent_of_heat": 1.4}], "heat_capacity_weighted_anharmonic_linewidth_percent_of_frequency": 4.0, "cubic_forces_at_classical_thermal_displacements_percent_of_harmonic": 23, "four_phonon_percent_of_heat_carrying_phonons_scattering": 11, "tunnelling_percent_of_conductivity": 13}, "ground_state": {"method": "r²SCAN", "program": "dft", "energy_above_hull_meV_per_atom": 0, "magnetic_order": "none"}, "notes_on_the_results": {"notes": ["The conductivity would be 12% higher without four-phonon scattering, and 1% lower in the relaxation-time approximation.", "Our own correction for the longest sound waves, which phono3py's mesh samples poorly, gives 8% of the conductivity.", "Tunnelling isn't calculated again for the mean values without four-phonon scattering, with one isotope of each element and in grains, but is held at 0.29 W/(m K).", "By the fitted force constants, the lowest optical mode at Γ is 41 cm⁻¹, moving the atoms mostly along a, with 70% of its kinetic energy on Se (51% on Se2 and 19% on Se1) and 26% on La (15% on La1); and the lowest mode of the waves that double the cell, at the zone-boundary point q = (0, 0, 1), is 28 cm⁻¹, moving the atoms mostly along a, with 64% of its kinetic energy on La (32% on La3 and 24% on La1) and 28% on Se (20% on Se2). Under 40 cm⁻¹ the fit can be off by tens of cm⁻¹, and can hide a weak instability.", "At 600 K its phonons are strongly damped. Heat then also shifts their frequencies, which is left out, and can change the value by a third or more.", "A separate calculation of its harmonic spectrum, by frozen waves, found no imaginary mode at its own wavevectors."]}, "run_times": {"this_property": ["Drawing of randomly displaced supercells: 1 s on 4 vCPUs (Intel Xeon).", "r²SCAN single point, 130 runs: from 16 s (33 atoms, 24 k-points) to 73 s (55 atoms, 24 k-points) on 16 vCPUs (AMD EPYC), summing to 79 min.", "r²SCAN single point, 2 runs (33 atoms, 2×2×2 k-mesh): 22 to 23 s each on 4 vCPUs (AMD EPYC).", "r²SCAN DFPT permittivity and Born charges with their ground state (11 atoms, 80 k-points, 605-point k-mesh for the density and further k-points of its own for the field's response): 2.2 min on 16 vCPUs (AMD EPYC).", "phono3py and FourPhonon, phonon Boltzmann transport with three-phonon scattering and randomly sampled four-phonon processes, after a fit of force constants to given forces (11 atoms, 910 three-phonon q-points): 4.5 min on 16 vCPUs (AMD EPYC).", "Together these used 23 vCPU-hours."]}}